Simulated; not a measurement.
{"formula": "Rb2CuHgCl6", "space_group": "I4/mmm", "property": "magnetic ground state among collinear orders", "method": {"name": "r²SCAN+U+rVV10 (U = 3 eV on Cu)", "program": "dft", "known_error": "It can choose the wrong order, or give one to a crystal that really has none, and on three antiferromagnets of divalent Cu in our tests, r²SCAN with a U made the strongest coupling 1.3 to 1.9 times the measured one. Its competing phases and elements may have used any of our builds. Put on one zero, their energies agreed within 0.13 meV per atom in nine of ten, but about one magnetic run in fifty ended in another state."}, "notes": ["The moments are spins alone, and a site's is that within a sphere whose radius is about 0.4 of its atom's shortest bond.", "A label such as Cl2 counts that element's sites, in the structure's order.", "The values with spin–orbit coupling rest on a further run, with no atom moved and the spins started along c. All the others leave it out.", "In our tests on five chlorides and bromides, the gap in r²SCAN with a U was up to 1.5 eV too narrow."], "caution": "Some of these results are doubtful; see the notes after them.", "values": {"magnetic_order": "antiferromagnetic", "kind_of_order_is_decided_in_this_method": true, "net_moment_μB_per_formula_unit": 0.0, "site_moments_μB": {"Cu": [0.53, -0.53], "Cl2": [0.07, -0.07]}, "with_spin_orbit": {"sizes_of_spin_moments_μB": {"Cu": 0.53}}, "without_it_on_the_same_k_points": {"sizes_of_spin_moments_μB": {"Cu": 0.53}}, "list_of_orders": [{"order": "the ground state's order (spins opposed in half of the Cu–Cu pairs at 7.21 Å and half at 7.25 Å)", "energy_meV_per_magnetic_atom": -4.7}, {"order": "parallel spins", "energy_meV_per_magnetic_atom": 0}, {"order": "spins opposed in all of the Cu–Cu pairs at 7.21 Å and half at 7.25 Å", "energy_meV_per_magnetic_atom": 2.9}, {"order": "spins opposed in none of the Cu–Cu pairs at 7.21 Å and all at 7.25 Å", "energy_meV_per_magnetic_atom": 3.8}]}, "structure": {"cell": {"a": 7.206, "c": 10.306}, "sites": [["Rb", "4d", 0, 0.5, 0.25], ["Cu", "2a", 0, 0, 0], ["Hg", "2b", 0, 0, 0.5], ["Cl", "4e", 0, 0, 0.2685], ["Cl", "8h", 0.2243, 0.2243, 0]], "relaxed_in": "r²SCAN+U+rVV10 (U = 3 eV on Cu)", "starting_structure": "a calculated one, made by putting other elements into a structure from the Materials Project or the Crystallography Open Database and relaxing it with the learned potential PET-OMat"}, "ground_state": {"method": "r²SCAN+U+rVV10", "program": "dft", "energy_above_hull_meV_per_atom": 10}, "notes_on_the_results": {"notes": ["By their coarse meshes of k-points, the list's energies can be several meV off.", "Spins are opposed in half of the Cu–Cu pairs at 7.21 Å and in half at 7.25 Å. The spins form alternating (101) layers, 5.9 Å apart. With its spins parallel, the net moment is 1.00 μB per formula unit, which counts the spin outside the spheres too.", "This is the lowest state found from five collinear starts. The list's distances and energies, per Cu, are from rougher runs with fewer k-points, on the structure relaxed from parallel spins. With the full k-points, and relaxed only where that promised a gain, this state lies 4.8 meV per Cu below parallel spins. Relaxing this order promised next to no gain, so its structure is the one to which the parallel start relaxed. The list leaves out the state without moments, which lies at +286.", "The electrons with a U may settle in several states, and this is the lowest that a search found in this cell."]}}